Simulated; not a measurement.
{"formula": "Ba2ZrRuO6", "space_group": "Fm-3m", "property": "dilute substitutional solute", "of": {"solute": "Al"}, "method": {"name": "r²SCAN supercell, relaxed in a fixed cell and corrected for its strain", "program": "dft", "known_error": "In pure non-magnetic metals, plain r²SCAN missed 22 measured heats of solution by 0.13 eV on average and up to 0.5, 32 changes of volume by 0.6 Å³ and up to 3.8, with transition metals' the worst, and 18 bindings with a vacancy by 0.07 eV and up to 0.2, and all three heats at saturation were 0.3 to 0.7 eV too high; no compound was checked; no magnet was checked in this functional."}, "notes": ["The remaining notes are on the crystal's structure and ground state.", "Without a U, r²SCAN can turn an insulating oxide or halide with moments into a metal.", "r²SCAN can give a metal moments that are too large, or that the real one lacks, and can choose the wrong order."], "caution": "Some of these results are doubtful; see the notes after them.", "values": {"replaces": "Ru", "heat_of_solution_from_its_element_eV": -6.97, "chemical_potential_of_the_replaced_atom_for_that_heat_from_its_element_eV": -1.92, "heat_of_solution_at_saturation_eV": -0.07, "change_of_volume_Å3_per_solute_atom": -5.4}, "structure": {"cell": {"a": 8.195}, "sites": [["Ba", "8c", 0.25, 0.25, 0.25], ["Zr", "4a", 0, 0, 0], ["Ru", "4b", 0.5, 0.5, 0.5], ["O", "24e", 0.2554, 0, 0]], "relaxed_in": "r²SCAN", "starting_structure": "a calculated one from the Alexandria database"}, "ground_state": {"method": "r²SCAN", "program": "dft", "energy_above_hull_meV_per_atom": 0, "magnetic_order": "ferromagnetic"}, "notes_on_the_results": {"notes": ["One atom of Al took the place of one of Ru or Zr or Ba or O in a ferromagnetic supercell of 60 atoms that repeats every 10.0 Å, and the atoms were relaxed in the fixed cell. Each of four unlike sites was calculated.", "Its heat of solution on Ru is −6.97 eV, counted from fcc Al (space group Fm-3m), so dissolving it gives off heat. That is for the growth of the host that favours the solute most, with a chemical potential, counted from the element at 0 K, of −1.92 eV for Ru, in equilibrium with O₂ gas at 1000 K and 1 bar, solid BaZrO₃ from the Materials Project, solid Ba₄ZrRu₃O₁₂ from the Materials Project and solid Ba₅Ru₃O₁₂ (structure by analogy). The heat would be −6.37 eV on Zr, −2.06 eV on Ba and 4.94 eV on O, in the growth that favours each. So those differences needn't be site preferences. The Al prefers the site of Ru to that of Zr by 0.59 eV where the host is grown poorest in Ru or Zr or Ba or O. At saturation the heat on Ru is −0.07 eV, with chemical potentials, counted from the elements at 0 K, of −6.90 eV for Al and −1.92 eV for Ru, in equilibrium with solid BaZrO₃ from the Materials Project, solid Ba₄ZrRu₃O₁₂ from the Materials Project and solid Ba₂AlRuO₆ from our own calculations. That heat depends on how stable solid Ba₂AlRuO₆ really is, for which only a predicted structure was used. With little or no cost even then, it may dissolve far beyond the dilute limit, or form a compound that isn't listed.", "With the Al on Ru, relaxing moves the nearest atoms: 6 O by 0.02 Å inwards. The Al stays on the site, and as nearest neighbours has 6 O at 1.98 Å. By the cell's stress and the host's bulk modulus, each atom of Al would shrink the crystal by 5.4 Å³, or 39% of a mean atom's volume. For the fixed cell's strain, 0.01 eV has been taken off its energy there. The Al has next to no moment. It changes the crystal's net moment by −1.00 μB.", "On Zr the Al would change the volume by −13.3 Å³, and has 6 O at 2.01 Å. On Ba it would change the volume by +2.6 Å³, ends 1.45 Å off the site, and has 4 O at 1.83 Å.", "With the Al on O, a check fails. It changes the moments of atoms over 5.0 Å away by up to 0.4 μB, so the supercell has left the crystal's magnetic state. That bears only on a much dearer site's figure.", "No site between the atoms was calculated. Each cell was relaxed again after the Al had been pushed 0.3 Å off its place, so that no symmetry could hold it. That gained no more than 0.02 eV. A lower form may still have been missed. Zero-point motion and the entropy of vibrations are left out.", "The remaining notes are on the crystal's structure and ground state.", "The Ru ions lie on a symmetry axis and, by a rough count from the net moment, may have their d level partly filled. Uniform strains that split it led to no clearly lower state, but no run started from a Jahn–Teller distortion that alternates from ion to ion. So r²SCAN could have missed a gap that needs such a distortion, or an order of the orbitals or charges.", "The ground state leaves out spin–orbit coupling, which is strong on Ru, and can change or remove the moments, and with them the order and any gap."]}, "run_times": {"this_property": ["Choice of a supercell: 2 s on 16 vCPUs (Intel Xeon).", "r²SCAN single point, 3 runs (10 atoms, 1,152 k-points, spin-polarised): 2.4 to 3.2 min each on 4 vCPUs (Intel Xeon), summing to 8.1 min.", "r²SCAN single point, 4 runs (60 atoms, 192 k-points, spin-polarised): 3.1 to 8.7 min each on 16 vCPUs, summing to 22 min.", "r²SCAN relaxation in a fixed cell, 12 runs (60 atoms, 3×3×3 k-mesh, spin-polarised): from 49 s (4 steps) to 7.7 min (23 steps) on 16 vCPUs, summing to 36 min.", "Together these used 16 vCPU-hours.", "Its runs, timed or not, include those on the perfect crystal, but not any shared ones behind its elements' energies and its competing phases."]}}